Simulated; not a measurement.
{"material": "amorphous Ta₇₄Si₁₈Ge₈ oxide", "nominal_atomic_percent": {"Ge": 2.37, "O": 70.33, "Si": 5.34, "Ta": 21.96}, "how_its_cells_were_made": "The learned potential PET-MAD-S 1.6 cooled 6 melts of about 100 atoms (starting temperature 4100 to 4500 K) at 90 to 98 K/ps, with its pressure corrected to DFT's, to 45% of their starting temperature, and then to 300 K in a few ps. VASP, in r²SCAN+rVV10 without spin, then relaxed each glass's atoms and volume at 0 K. Springs kept the hot anions from pairing. So fast a quench leaves more disorder than a real glass has, and the composition may really crystallise or unmix.", "cell": "Number 3 of 6. One cell's values scatter about the glass's.", "atoms_in_the_cell": {"Ge": 2, "O": 71, "Si": 6, "Ta": 22}, "structure": {"method": "A learned potential's quench, last relaxed in r²SCAN+rVV10 by our DFT code.", "cubic_cell_side_angstrom": 11.366, "positions_angstrom": {"Ge": [[11.15, 8.94, 0.26], [3.89, 1.28, 4.81]], "O": [[6.46, 10.79, 5.43], [10.36, 1.86, 1.8], [10.06, 9.94, 5.4], [8.16, 3.92, 5.66], [9.46, 8.7, 0.55], [7.3, 9.13, 3.59], [4.37, 4.47, 4.73], [3.99, 5.26, 8.58], [9.43, 8.89, 7.99], [1.69, 4.96, 3.94], [5.3, 1.28, 8.66], [11.17, 0.1, 3.62], [2.57, 6.54, 2.18], [6.77, 1.97, 6.44], [6.19, 4.16, 1.06], [3.15, 3.67, 1.94], [4.71, 3.42, 6.91], [8.72, 4.46, 2.11], [5.98, 11.23, 2.81], [9.15, 4.87, 8.18], [6.18, 9.64, 7.9], [2.37, 4.8, 6.48], [1.41, 2.06, 10.83], [6.76, 9.33, 1.11], [6.74, 4.25, 3.73], [4.26, 0.57, 6.37], [3.22, 11.35, 3.87], [2.69, 2.74, 8.7], [7.48, 8.27, 9.91], [8.7, 11.02, 9.97], [5.09, 7.66, 9.29], [8.13, 2.39, 0.33], [0.26, 7.23, 0.06], [6.19, 3.64, 9.62], [8.68, 2.38, 9.04], [0.28, 9.54, 10.07], [2.63, 2.45, 4.88], [9.41, 4.39, 10.69], [0.88, 9.88, 1.26], [0.17, 6.79, 2.71], [10.65, 0.75, 8.55], [3.57, 9.62, 8.16], [1.8, 9.02, 3.62], [4.61, 6.73, 0.1], [11.14, 3.35, 9.1], [1.54, 1.24, 2.19], [1.8, 0.11, 8.83], [3.8, 9.57, 1.88], [3.48, 0.44, 1.0], [9.24, 7.06, 6.12], [4.19, 2.71, 10.93], [5.96, 0.89, 0.25], [8.03, 0.1, 7.75], [2.26, 5.42, 11.07], [0.12, 2.71, 4.04], [7.18, 6.94, 0.89], [0.42, 7.39, 5.48], [6.01, 5.36, 6.28], [10.95, 4.64, 5.92], [0.7, 9.14, 7.35], [8.21, 6.76, 3.11], [5.31, 2.14, 4.31], [0.87, 2.33, 6.87], [0.06, 4.32, 1.15], [4.47, 7.53, 6.87], [2.35, 7.82, 9.56], [5.02, 9.67, 10.88], [8.49, 0.06, 3.85], [3.29, 6.68, 4.74], [9.8, 9.29, 2.93], [5.17, 6.05, 2.69]], "Si": [[9.09, 0.82, 8.83], [7.02, 10.69, 3.93], [4.82, 8.62, 8.0], [9.6, 3.74, 9.25], [0.11, 1.56, 2.94], [9.86, 10.57, 3.88]], "Ta": [[4.52, 3.01, 8.71], [0.96, 1.88, 8.69], [6.95, 5.46, 2.35], [3.44, 6.4, 10.0], [6.03, 0.41, 7.02], [8.26, 8.37, 2.12], [2.72, 2.18, 0.7], [9.28, 5.16, 6.35], [5.24, 10.76, 1.11], [1.72, 9.62, 8.82], [10.52, 8.48, 6.4], [6.18, 3.57, 5.42], [5.98, 8.02, 11.11], [4.1, 5.67, 6.38], [6.34, 2.76, 11.26], [2.3, 10.49, 2.45], [9.64, 3.44, 0.99], [0.97, 5.93, 1.15], [3.56, 5.09, 3.14], [1.25, 3.59, 5.42], [8.0, 9.66, 8.83], [1.55, 7.19, 3.98]]}}, "density": {"method": "The volume that VASP's r²SCAN+rVV10 gave after the learned potential's quench.", "known_error": "It was 4% from the measured density (root mean square) in 45 oxide glasses and dense films.", "g_per_cm3": 6.14}, "thermal_conductivity": {"method": "Calculated by the harmonic theory of Allen and Feldman, in r²SCAN+rVV10 without spin, by our plane-wave PAW DFT code. That relaxed the cell's atoms again at its volume, to 0.003 eV/Å, and found its force constants by perturbation theory, at 500 eV and Γ. They were interpolated to 4×4×4 wavevectors, with the long-ranged forces of the Born charges. A mode's diffusivity sums its couplings to the others by the heat flux, and we gave that sum's delta function a Gaussian's standard deviation of 1.2 meV, which is four spacings of the lower half of the modes. The modes have Bose–Einstein statistics, and the structure is frozen at every temperature. Anharmonicity, the long free paths of sound waves, any electrons' heat and a film's interfaces are left out.", "known_error": "It usually reads low, and it failed its check on films. For about 55 bulk oxide glasses at room temperature, it gave a median 0.8 of the measured value, and 0.65 to 1.1 for eight in ten. About a quarter of those were measured as diffusivities, which we multiplied by our own heat capacities. For 19 oxide and nitride films the median was 0.8 too, but that range was 0.5 to 1.6, and it predicted the changes between one laboratory's films no better than assuming none. In–Zn and In–Ga–Zn oxides read 0.45 to 0.75, and no oxide of Hf or Zr could be checked. Other temperatures are nearly unchecked, and the cold values can be much lower still, as Si₃N₄'s was at 100 K.", "at_300_k_w_per_m_k": 0.6, "along_x_y_and_z_at_300_k_w_per_m_k": [0.615, 0.581, 0.602], "by_temperature_w_per_m_k": {"100 K": 0.322, "150 K": 0.426, "200 K": 0.5, "250 K": 0.556, "300 K": 0.6, "400 K": 0.66, "500 K": 0.697, "600 K": 0.721}}, "dielectric_response": {"method": "Perturbation theory in r²SCAN+rVV10 by our DFT code, on a shifted 2×2×2 mesh, with the ions' part from the harmonic modes at Γ. One soft mode can dominate that part in a cell.", "known_error": "These weren't themselves checked against measurements. In 356 oxide cells both constants were a median 2% above those of a method in VASP, whose static constant erred by about 25% against measured oxides. That one was 1.6 to 1.8 times too high for five of nine films with much La or Zr, and only 0.4 to 0.6 of the four highest measured constants, those of Nb₂O₅, SrTa₂O₆, LaLuO₃ and a bismuth borate.", "electronic_dielectric_constant": 3.66, "static_dielectric_constant": 12.9, "mean_born_charges_e": {"Ge": 4.02, "O": -2.27, "Si": 3.82, "Ta": 5.93}}, "run_times": ["r²SCAN+rVV10 relaxation, perturbation theory with a field and Allen–Feldman sums in our DFT code (101 atoms): 591 s on 16 vCPUs (AMD EPYC)."]}